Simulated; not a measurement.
{"formula": "SrAg2GeSi", "space_group": "I4mm", "property": "surface energy and work function", "of": {"face": "(1 1 2)", "terminations": ["Ge, with SrAg2 at 0.57 Å beneath it as cut", "Si, with SrAg2 at 0.64 Å beneath it as cut"]}, "method": {"name": "r²SCAN on a slab", "program": "dft", "known_error": "In our r²SCAN tests, work functions were 0.2 eV too low on average and up to 0.7 (37 faces of 16 crystals), and five elements' mean surface energies within 21% of measurement; compounds' are untested."}, "notes": ["The surface stress is rough: in our test on one face of a metal, it went from 0.8 to 1.9 N/m with the mesh and the thickness.", "The cut breaks 10.4 Sr–Ag (3.43 to 3.49 Å), 5.2 Ag–Ag (3.13 Å), 5.2 Ag–Ge (2.70 Å), 5.2 Ag–Si (2.61 Å), 5.2 Sr–Ge (3.33 Å) and 5.2 Sr–Si (3.36 Å) bonds per nm², for the two new faces together.", "The slab's two sides differ, so its energy and stress are their means, and any pair of numbers is in the order of the terminations.", "The slab is bare and stoichiometric. A learned potential (PET-OMat) chose its cut and starting positions, from which r²SCAN relaxed it, with its middle held. A reconstruction may have been missed, and no other thickness was tried."], "values": {"mean_surface_energy_J_per_m2": 0.84, "work_function_eV": [3.99, 3.95], "mean_tensile_surface_stress_averaged_over_directions_N_per_m": 0.3, "outer_atoms_move_out_from_slab_middle_A": [{"Ge": 0.15}, {"Si": 0.04}]}, "structure": {"cell": {"a": 4.42, "c": 10.66}, "sites": [["Sr", "2a", 0, 0, 0], ["Ag", "4b", 0, 0.5, 0.2465], ["Ge", "2a", 0, 0, 0.3924], ["Si", "2a", 0, 0, 0.6163]], "relaxed_in": "r²SCAN", "starting_structure": "a calculated one from the Open Quantum Materials Database", "slab": {"atoms": 30, "thickness_A": 16.2, "surface_cell": {"a": 6.18, "b": 6.25, "gamma": 90.0}}}, "ground_state": {"method": "r²SCAN", "program": "dft", "energy_above_hull_meV_per_atom": 10, "magnetic_order": "none"}, "run_times": {"this_property": ["The learned potential PET-OMat, first guess at the structure, which DFT may not use (5 atoms): 12 s on 4 vCPUs (AMD EPYC).", "The learned potential PET-OMat, screening and relaxations of candidate slabs, 3 runs (at most 112 atoms): from 32 s (1 face) to 2.4 min (12 faces) on 16 vCPUs, summing to 3.7 min.", "r²SCAN relaxation in a fixed cell, 5 runs (cell with vacuum, 5 steps): from 16 s (15 atoms, 81 k-points) to 69 s (30 atoms, 45 k-points) on 16 vCPUs (AMD EPYC), summing to 4.3 min.", "r²SCAN single point, 6 runs: from 33 s (10 atoms, 1,183 k-points) to 3.4 min (40 atoms, 63 k-points, cell with vacuum) on 16 vCPUs, summing to 8.2 min.", "r²SCAN single point, 4 runs: from 18 s (5 atoms, 13×13×13 k-mesh) to 70 s (5 atoms, 2,025 k-points) on 4 vCPUs (AMD EPYC), summing to 2.9 min.", "Together these used 4.5 vCPU-hours.", "These runs were for 5 cuts of its faces together."]}}